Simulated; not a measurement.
{"material": "amorphous Y₂O₃", "defect": "O vacancy", "method": "These results are calculated by density functional theory, in the hybrid HSE06 unless a key names another functional. The film is modelled by 6 periodic cells, with no surface, which were chosen from 12 for a low energy and a wide gap. First the learned potential PET-MAD-S 1.6 quenched them from the melt at about 600 K/ps, with springs to keep hot anions from pairing. r²SCAN then aged each by keeping whichever of over 100 local disturbances lowered it, and r²SCAN+rVV10 relaxed it to zero stress. Plain r²SCAN then relaxed its atoms once more. Each site is a random O atom of a cell. The film only relaxes about the defect, and isn't melted or annealed with it. The search can move the defect by a bond or more, and to another place at each charge. Our plane-wave PAW DFT code relaxed each charge at fixed volume and spin, first in r²SCAN (500 eV) from distorted starts and from the neighbouring charges' structures, and then in HSE06 (450 eV) from the best of those, at the k-point (¼, ¼, ¼), with Γ too for the band edges. Spin–orbit coupling and zero-point motion are left out. Charged cells have Kumagai and Oba's correction, and vertical levels that of Gake et al., both in our own code, with the film's dielectric constants from perturbation theory in r²SCAN, at Γ in one to three of its cells.", "known_error": "In our tests, mostly on vacancies, H and main-group guests in oxides and nitrides, a site's thermodynamic level in HSE06 moved by 0.05 eV in VASP at the same structures (root mean square), by 0.2 in a cell four times as large, and by 0.2 with 60% more starts, which moved a mean of six sites by 0.1. Most hardly moved, and a few by 1 eV or more. Those starts moved HSE06's vertical levels by 0.4 eV, and formation energies in both HSE06 and r²SCAN by 0.2, apart from two sites in Si₃N₄. Where we compared them, HSE06's gaps of such cells lay from about 1.5 eV under measured ones (SiO₂ and AlN) to about 1 over (Nb₂O₅), so whether a level near an edge is in a real film's gap isn't settled.", "check_against_measurements": "In HSE06, eleven vertical levels in amorphous oxides were 0.9 eV from measured absorption, photoemission and detrapping energies (root mean square), which misses our bar of 0.6, though an absorption also has the attraction that these leave out. The error in a change was 1.2 eV, against 2.1 for predicting none. HSE06's thermodynamic levels in two silicate glasses failed against redox potentials in melts: under 80% of pairs were in order, and changes were worse than predicting none. A melt compensates each charge and these cells don't, and the errors follow the defect's charge, by about 1 eV for each unit.", "definitions": "A level is the Fermi level at which two relaxed charges are equal in energy, whatever barrier lies between them. A vertical level keeps the atoms of its first charge, and has no attraction between electron and hole. Each method's edges are its own highest filled and lowest empty levels of the same cell with nothing added. They can be tail states, and they and the film's own traps can lie on the miscoordinated atoms that a fast quench leaves. U is the level at which a charge gains an electron less that at which it loses one. It is given only at sites where every carrier is on or beside the defect, so its mean needn't be the difference of the mean levels. A carrier counts as spread if under about half of it lies in a sphere of 15 atoms' volume. So small a cell can't hold a shallow, hydrogen-like state. A state with no unpaired electron is spin-restricted. Each method has its own state of each charge, which is the lowest that it found, except that one with a spread carrier has to be 0.7 eV lower to count, and one with a carrier trapped elsewhere 0.5 eV. Charges that weren't tried can be lower, as the film itself can trap further carriers. A bond is any contact within 0.45 Å of the covalent radii's sum that no third atom bridges at over 80°. Formation energies have the Fermi level at the method's own valence edge, and exchange atoms with O₂ molecules. They leave out what the glass itself gained, where undoing the defect shows a gain. That as first relaxed is of the vacancy where it was made, with no search. An atom's spin or share is that in its Voronoi cell.", "charges_tried": ["+2", "+1", "0", "−1", "−2"], "site": "2 of 6", "place_angstrom": [6.5, 11.57, 6.21], "bonds_of_the_O_that_was_there_in_r2scan": "Y at 2.26, Y at 2.40, Y at 2.47, Y at 2.48, Y at 2.62, Y at 2.88 Å", "the_host_cells_atoms_by_number_of_bonds_in_r2scan": {"O": {"3": 4, "4": 47, "5": 11, "6": 1}, "Y": {"5": 3, "6": 27, "7": 12}}, "structure_before_relaxing_made_from_the_r2scan_host": {"lattice_angstrom": [[11.455, 0.092, 0.089], [0.092, 11.572, -0.126], [0.09, -0.124, 11.455]], "positions_angstrom": {"O1": [4.15, 7.59, 1.45], "O2": [3.32, 0.15, 6.39], "O3": [8.5, 4.75, 6.51], "O4": [3.83, 10.41, 1.2], "O5": [8.92, -0.12, 9.25], "O6": [6.04, 8.79, 7.03], "O7": [9.26, 0.54, 0.74], "O8": [3.21, 8.21, 4.24], "O9": [7.37, 13.41, 3.68], "O10": [1.26, 9.61, 11.35], "O11": [5.16, 11.05, 3.72], "O12": [8.3, 5.73, 9.24], "O13": [3.01, 2.7, 5.67], "O14": [9.29, 10.28, 6.3], "O15": [1.17, 6.9, 1.52], "O16": [6.45, 7.54, 3.89], "O17": [9.6, 9.3, 11.13], "O18": [0.4, 8.62, 5.49], "O19": [8.01, 2.88, 9.54], "O20": [9.29, 7.41, 6.0], "O21": [3.98, 9.68, 9.86], "O22": [5.86, 2.96, 6.08], "O23": [5.26, 3.22, 8.71], "O24": [3.63, 4.9, 2.21], "O25": [6.92, 2.19, 1.05], "O26": [11.32, 3.53, 6.54], "O27": [2.97, 9.13, 7.36], "O28": [8.6, 8.38, 8.49], "O29": [8.04, 9.95, 3.77], "O30": [5.69, 5.8, 7.68], "O31": [11.65, 6.33, 7.05], "O32": [6.07, 7.44, 9.97], "O33": [3.59, 5.32, 4.93], "O34": [9.76, 6.69, 3.42], "O35": [2.46, 3.6, 8.33], "O36": [0.7, 0.8, 0.2], "O37": [7.3, 8.3, 1.05], "O38": [4.67, 4.47, 11.12], "O39": [4.44, 2.32, 3.11], "O40": [-0.59, 4.27, 9.55], "O41": [10.25, 3.59, 0.99], "O42": [6.17, 0.18, 9.04], "O43": [7.22, 5.12, 11.94], "O44": [0.8, 5.19, 4.1], "O45": [1.7, 10.59, 3.31], "O46": [2.89, 6.92, 9.91], "O47": [2.9, 0.8, 9.14], "O48": [0.15, 7.43, 9.55], "O49": [6.61, 10.89, 0.46], "O50": [6.46, 4.93, 3.2], "O51": [9.55, 3.8, 3.85], "O52": [9.9, 0.8, 3.59], "O53": [0.5, 0.48, 5.97], "O54": [8.9, 1.73, 6.65], "O55": [0.16, 10.06, 8.44], "O56": [1.88, 4.11, 11.0], "O57": [9.65, 6.49, 0.62], "O58": [10.59, 9.57, 2.28], "O59": [4.03, 1.57, 0.29], "O60": [0.95, 2.18, 3.07], "O61": [2.92, 6.2, 7.37], "O62": [-0.2, 1.56, 8.88], "Y63": [9.75, 3.48, 7.99], "Y64": [6.03, 9.42, 4.78], "Y65": [4.6, 6.49, 3.45], "Y66": [7.4, 3.78, 4.8], "Y67": [0.33, 2.67, 10.79], "Y68": [7.76, 6.56, 2.3], "Y69": [6.23, 4.97, 9.73], "Y70": [1.9, -1.37, 5.56], "Y71": [1.86, 8.81, 9.34], "Y72": [5.47, 3.79, 1.54], "Y73": [1.27, 5.49, 8.82], "Y74": [7.63, 10.21, 7.83], "Y75": [5.14, 0.53, 1.92], "Y76": [10.67, 8.26, 7.6], "Y77": [8.28, 7.58, 10.51], "Y78": [7.5, 0.82, 10.76], "Y79": [4.35, 10.89, 8.0], "Y80": [6.79, 1.95, 7.79], "Y81": [10.51, 11.75, 7.42], "Y82": [4.1, 4.32, 6.89], "Y83": [-0.35, 5.28, 2.22], "Y84": [9.95, 8.81, 4.38], "Y85": [8.99, 4.65, -0.48], "Y86": [1.83, 1.78, 7.3], "Y87": [1.93, 6.74, 5.53], "Y88": [11.24, 8.05, 11.92], "Y89": [11.06, 2.31, 4.8], "Y90": [4.47, 7.55, 8.27], "Y91": [2.95, 5.94, 0.39], "Y92": [11.67, 0.2, 2.39], "Y93": [2.51, 8.91, 2.22], "Y94": [10.78, 11.05, 10.46], "Y95": [3.64, 2.83, 10.08], "Y96": [8.29, 11.86, 4.87], "Y97": [7.64, 6.74, 7.28], "Y98": [2.63, 3.6, 3.69], "Y99": [5.28, 8.99, 0.15], "Y100": [8.83, 2.24, 2.2], "Y101": [10.34, 5.51, 5.44], "Y102": [4.73, 1.3, 5.06], "Y103": [2.81, -0.21, 11.18], "Y104": [8.48, 10.14, 1.53]}}, "gap_in_hse06_ev": 5.22, "gap_in_r2scan_ev": 4.22, "levels": [{"charges": "+2/+1", "above_valence_edge_in_hse06_ev": 3.57, "below_conduction_edge_in_hse06_ev": 1.65, "above_valence_edge_in_r2scan_ev": 2.81}, {"charges": "+1/0", "above_valence_edge_in_hse06_ev": 3.77, "below_conduction_edge_in_hse06_ev": 1.45, "above_valence_edge_in_r2scan_ev": 3.12}, {"charges": "0/−1", "above_valence_edge_in_hse06_ev": 4.81, "below_conduction_edge_in_hse06_ev": 0.42, "above_valence_edge_in_r2scan_ev": 3.98}, {"charges": "−1/−2", "above_valence_edge_in_hse06_ev": 4.75, "below_conduction_edge_in_hse06_ev": 0.47, "above_valence_edge_in_r2scan_ev": 4.1}, {"charges": "0/−2", "above_valence_edge_in_hse06_ev": 4.78, "below_conduction_edge_in_hse06_ev": 0.44, "above_valence_edge_in_r2scan_ev": 4.04}], "vertical_levels": [{"from_charge": "+2", "to_charge": "+1", "above_valence_edge_in_hse06_ev": 4.95, "below_conduction_edge_in_hse06_ev": 0.27}, {"from_charge": "+1", "to_charge": "+2", "above_valence_edge_in_hse06_ev": 2.22, "below_conduction_edge_in_hse06_ev": 3.0}, {"from_charge": "+1", "to_charge": "0", "above_valence_edge_in_hse06_ev": 4.87, "below_conduction_edge_in_hse06_ev": 0.36}, {"from_charge": "0", "to_charge": "+1", "above_valence_edge_in_hse06_ev": 2.84, "below_conduction_edge_in_hse06_ev": 2.38}, {"from_charge": "0", "to_charge": "−1", "above_valence_edge_in_hse06_ev": 5.66, "below_conduction_edge_in_hse06_ev": -0.44, "notes_on_hse06": ["Here it lies within the conduction band."]}, {"from_charge": "−1", "to_charge": "0", "above_valence_edge_in_hse06_ev": 3.86, "below_conduction_edge_in_hse06_ev": 1.36}, {"from_charge": "−2", "to_charge": "−1", "above_valence_edge_in_hse06_ev": 3.72, "below_conduction_edge_in_hse06_ev": 1.5}], "u_by_charge_in_hse06_ev": {"+1": 0.2, "0": 1.04, "−1": -0.05}, "neutral_formation_energy_as_first_relaxed_in_hse06_ev": 6.46, "neutral_formation_energy_as_first_relaxed_in_r2scan_ev": 6.81, "gained_by_the_glass_itself_in_r2scan_ev": 0.02, "states_in_hse06": [{"charge": "+2", "unpaired_electrons": 0, "lowest_of_the_charges_tried_at_fermi_levels": "below 3.57 eV", "formation_energy_in_hse06_ev": -0.88, "formation_energy_in_r2scan_ev": 0.87, "correction_included_in_hse06_ev": 0.28, "unpaired_electrons_tried_in_either_method": [0], "starts": {"HSE06": 1, "r²SCAN": 10}, "largest_force_ev_per_angstrom": 0.017, "relaxed_positions_of_atoms_that_moved_over_0.15_angstrom": {"O2": [3.22, 0.22, 6.47], "O3": [8.49, 4.59, 6.45], "O4": [3.91, 10.42, 1.42], "O6": [5.77, 9.22, 6.99], "O8": [3.5, 8.25, 4.29], "O9": [7.31, 13.39, 3.3], "O11": [5.7, 11.26, 4.21], "O12": [8.19, 5.57, 9.21], "O13": [2.87, 2.81, 5.7], "O14": [8.94, 10.32, 6.3], "O19": [8.25, 2.7, 9.42], "O21": [3.96, 9.82, 9.99], "O23": [5.32, 3.47, 8.72], "O25": [7.41, 2.79, 0.66], "O27": [2.89, 9.22, 7.45], "O28": [8.63, 8.2, 8.49], "O29": [8.06, 9.79, 3.64], "O30": [5.66, 5.98, 7.57], "O32": [6.08, 7.66, 9.88], "O39": [4.25, 2.18, 3.11], "O42": [6.19, 0.32, 8.55], "O43": [7.24, 5.57, 11.73], "O47": [2.86, 0.89, 9.31], "O49": [6.64, 11.04, 0.53], "O50": [6.44, 4.85, 3.07], "O52": [9.78, 0.63, 3.54], "O53": [0.38, 0.42, 6.05], "O54": [8.76, 1.65, 6.42], "O59": [4.38, 1.61, 0.34], "O60": [0.82, 2.06, 3.2], "Y64": [5.64, 9.16, 4.77], "Y65": [4.62, 6.31, 3.4], "Y66": [7.41, 3.66, 4.65], "Y69": [6.03, 5.35, 9.83], "Y70": [1.73, -1.32, 5.73], "Y72": [5.37, 3.57, 1.54], "Y74": [7.61, 10.02, 7.98], "Y75": [5.22, 0.41, 2.14], "Y79": [4.25, 10.97, 8.1], "Y80": [6.87, 2.25, 7.8], "Y81": [10.3, 11.72, 7.41], "Y85": [8.79, 4.46, -0.44], "Y86": [1.67, 1.87, 7.33], "Y89": [10.85, 2.14, 4.86], "Y90": [4.43, 7.67, 8.19], "Y96": [8.06, 11.73, 4.62], "Y97": [7.75, 6.5, 7.28], "Y98": [2.43, 3.62, 3.71], "Y100": [8.98, 2.24, 2.1], "Y102": [4.45, 1.44, 5.12], "Y103": [2.87, -0.12, 11.33]}}, {"charge": "+1", "unpaired_electrons": 1, "carriers": "on or beside the defect", "lowest_of_the_charges_tried_at_fermi_levels": "above 3.57 eV and below 3.77 eV", "formation_energy_in_hse06_ev": 2.69, "formation_energy_in_r2scan_ev": 3.68, "correction_included_in_hse06_ev": 0.05, "atoms_with_most_spin": [{"atom": "Y96", "spin": 0.2, "from_where_the_vacancy_was_made_angstrom": 2.2, "bonds": "O at 2.17, O at 2.21, O at 2.25, O at 2.40, O at 2.40, O at 2.73 Å"}, {"atom": "Y80", "spin": 0.16, "from_where_the_vacancy_was_made_angstrom": 2.6, "bonds": "O at 2.19, O at 2.20, O at 2.22, O at 2.24, O at 2.47 Å"}, {"atom": "Y102", "spin": 0.13, "from_where_the_vacancy_was_made_angstrom": 2.6, "bonds": "O at 2.18, O at 2.21, O at 2.21, O at 2.22, O at 2.24 Å"}], "unpaired_electrons_tried_in_either_method": [1], "starts": {"HSE06": 2, "r²SCAN": 19}, "largest_force_ev_per_angstrom": 0.013, "relaxed_positions_of_atoms_that_moved_over_0.15_angstrom": {"O6": [5.81, 9.17, 7.01], "O8": [3.48, 8.26, 4.27], "O9": [7.36, 13.42, 3.44], "O11": [5.54, 11.18, 3.97], "O12": [8.2, 5.6, 9.22], "O14": [9.12, 10.28, 6.29], "O19": [8.21, 2.71, 9.41], "O23": [5.32, 3.4, 8.72], "O25": [7.36, 2.74, 0.69], "O30": [5.67, 5.97, 7.6], "O32": [6.05, 7.6, 9.92], "O42": [6.21, 0.28, 8.87], "O43": [7.23, 5.52, 11.74], "O49": [6.61, 11.02, 0.55], "O52": [9.82, 0.66, 3.57], "O54": [8.89, 1.68, 6.48], "O59": [4.25, 1.6, 0.32], "O60": [0.87, 2.07, 3.19], "Y64": [5.71, 9.2, 4.77], "Y65": [4.62, 6.35, 3.4], "Y69": [6.06, 5.29, 9.81], "Y70": [1.81, -1.32, 5.68], "Y72": [5.39, 3.6, 1.54], "Y75": [5.1, 0.39, 2.06], "Y80": [6.84, 2.13, 7.79], "Y85": [8.8, 4.45, -0.46], "Y89": [10.9, 2.17, 4.86], "Y96": [8.1, 11.75, 4.69], "Y97": [7.76, 6.53, 7.29], "Y102": [4.62, 1.42, 5.11]}}, {"charge": "0", "unpaired_electrons": 0, "carriers": "on or beside the defect", "lowest_of_the_charges_tried_at_fermi_levels": "above 3.77 eV and below 4.78 eV", "formation_energy_in_hse06_ev": 6.46, "formation_energy_in_r2scan_ev": 6.8, "other_minima": [{"uncorrected_energy_over_this_in_hse06_ev": 0.83, "unpaired_electrons": 2}], "unpaired_electrons_tried_in_either_method": [0, 2], "starts": {"HSE06": 3, "r²SCAN": 28}, "largest_force_ev_per_angstrom": 0.047}, {"charge": "−1", "unpaired_electrons": 1, "carriers": "on or beside the defect", "formation_energy_in_hse06_ev": 11.26, "formation_energy_in_r2scan_ev": 10.78, "correction_included_in_hse06_ev": 0.15, "atoms_with_most_spin": [{"atom": "Y80", "spin": 0.26, "from_where_the_vacancy_was_made_angstrom": 2.5, "bonds": "O at 2.17, O at 2.21, O at 2.33, O at 2.33, O at 2.61 Å"}, {"atom": "Y79", "spin": 0.18, "from_where_the_vacancy_was_made_angstrom": 2.9, "bonds": "O at 2.16, O at 2.23, O at 2.28, O at 2.30, O at 2.40 Å"}, {"atom": "Y102", "spin": 0.12, "from_where_the_vacancy_was_made_angstrom": 2.5, "bonds": "O at 2.21, O at 2.24, O at 2.25, O at 2.27, O at 2.30 Å"}], "other_minima": [{"uncorrected_energy_over_this_in_hse06_ev": 0.16, "unpaired_electrons": 1, "carriers": "some trapped elsewhere in the film"}], "unpaired_electrons_tried_in_either_method": [1], "starts": {"HSE06": 3, "r²SCAN": 24}, "largest_force_ev_per_angstrom": 0.032, "relaxed_positions_of_atoms_that_moved_over_0.15_angstrom": {"O2": [3.16, 0.19, 6.43], "O6": [6.16, 8.71, 6.96], "O9": [7.42, 13.38, 3.53], "O11": [5.12, 11.05, 3.9], "O12": [8.19, 5.63, 9.22], "O19": [8.16, 2.69, 9.46], "O23": [5.32, 3.43, 8.77], "O25": [7.35, 2.72, 0.75], "O32": [6.06, 7.6, 9.92], "O43": [7.2, 5.48, 11.78], "O47": [2.82, 0.88, 9.25], "O49": [6.62, 11.05, 0.63], "O59": [4.17, 1.61, 0.33], "Y69": [6.06, 5.28, 9.79], "Y75": [5.05, 0.43, 2.09], "Y79": [4.33, 11.1, 8.06], "Y85": [8.78, 4.44, -0.45], "Y90": [4.48, 7.65, 8.16], "Y102": [4.61, 1.33, 5.21]}}, {"charge": "−2", "unpaired_electrons": 0, "carriers": "on or beside the defect", "lowest_of_the_charges_tried_at_fermi_levels": "above 4.78 eV", "formation_energy_in_hse06_ev": 16.02, "formation_energy_in_r2scan_ev": 14.88, "correction_included_in_hse06_ev": 0.31, "O_atoms_that_moved_over_1.2_angstrom_and_may_have_moved_the_defect": 1, "unpaired_electrons_tried_in_either_method": [0], "starts": {"HSE06": 1, "r²SCAN": 23}, "largest_force_ev_per_angstrom": 0.022, "relaxed_positions_of_atoms_that_moved_over_0.15_angstrom": {"O4": [3.58, 10.33, 1.05], "O6": [5.8, 9.1, 7.06], "O7": [8.93, 0.45, 0.75], "O9": [7.59, 13.42, 3.57], "O10": [1.16, 9.46, 11.44], "O17": [9.43, 9.18, 11.15], "O19": [8.09, 2.83, 9.42], "O25": [7.65, 2.93, 0.78], "O27": [2.81, 9.09, 7.34], "O34": [9.7, 6.59, 3.52], "O36": [0.36, 0.7, 0.11], "O41": [10.47, 3.56, 1.01], "O43": [7.18, 5.44, 11.78], "O44": [0.87, 5.32, 4.13], "O49": [6.38, 10.95, 0.55], "O51": [9.7, 3.78, 3.87], "O52": [10.16, 0.76, 3.55], "O54": [9.07, 1.74, 6.55], "O55": [0.05, 10.04, 8.56], "O57": [9.61, 6.35, 0.73], "O58": [10.27, 9.19, 2.27], "O59": [5.19, 1.95, 0.16], "O60": [1.03, 2.37, 3.25], "O62": [-0.11, 1.67, 8.74], "Y69": [6.15, 5.1, 9.73], "Y72": [5.62, 3.79, 1.45], "Y75": [4.65, 0.52, 1.8], "Y77": [8.15, 7.46, 10.56], "Y78": [7.25, 1.0, 10.9], "Y85": [8.88, 4.46, -0.37], "Y88": [11.11, 7.95, 11.94], "Y92": [12.11, 0.58, 2.4], "Y93": [2.36, 8.86, 2.16], "Y94": [10.48, 10.95, 10.55], "Y95": [3.75, 2.79, 10.17], "Y96": [8.46, 11.86, 4.82], "Y97": [7.73, 6.6, 7.31], "Y98": [2.73, 3.73, 3.72], "Y100": [9.09, 2.2, 2.17], "Y103": [2.44, -0.34, 11.02], "Y104": [8.31, 10.11, 1.56]}}]}